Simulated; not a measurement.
{"formula": "K2AgCu3F12", "space_group": "Cm", "property": "electric field gradients and quadrupole couplings", "method": {"name": "r²SCAN", "program": "dft", "known_error": "In our tests on 74 crystals, none a known magnet or with a U, 83 quadrupole couplings lay typically 10% from the measured ones, but small ones can be far off, and in four salts with nearly degenerate d orbitals Fe's Mössbauer splittings were mostly 1.6 to 3 times too large."}, "notes": ["The gradients are those of the magnetic state, whose order, uneven filling of the orbitals or slight distortion can give a site a gradient or an asymmetry that the structure's symmetry forbids. An NQR line leaves out the hyperfine field of that order, which would split it.", "The remaining notes are on the crystal's structure and ground state.", "Without a U, r²SCAN can turn an insulating oxide or halide with moments into a metal.", "r²SCAN can give a metal moments that are too large, or that the real one lacks, and can choose the wrong order."], "caution": "Some of these results are doubtful; see the notes after them.", "values": {"sites": null}, "structure": {"cell": {"a": 11.723, "b": 7.315, "c": 7.195, "beta": 124.19}, "sites": [["K", "2a", 0, 0, 0], ["K", "2a", 0.2115, 0, 0.7061], ["Ag", "2a", 0.6035, 0, 0.3535], ["Cu", "2a", 0.6052, 0, 0.8498], ["Cu", "4b", 0.355, 0.25, 0.3493], ["F", "2a", 0.2883, 0, 0.2986], ["F", "2a", 0.4676, 0, 0.8981], ["F", "2a", 0.7427, 0, 0.8004], ["F", "2a", 0.9225, 0, 0.4015], ["F", "4b", 0.0191, 0.3055, 0.6299], ["F", "4b", 0.1911, 0.3044, 0.0671], ["F", "4b", 0.2563, 0.2952, 0.4833], ["F", "4b", 0.4517, 0.2073, 0.2105]], "relaxed_in": "r²SCAN", "starting_structure": "a calculated one from the Alexandria database"}, "ground_state": {"method": "r²SCAN", "program": "dft", "energy_above_hull_meV_per_atom": 8, "magnetic_order": "antiferromagnetic"}, "notes_on_the_results": {"notes": ["The gradients are for atoms at rest. Vzz is the tensor's principal value of largest size, in 10²¹ V/m², and η its asymmetry. C_Q is the size of eQVzz/h, for ⁶³Cu, which has spin 3/2 and Q = −220 mb (Stone, IAEA, INDC(NDS)-0833, 2021). A site's number counts its element's sites in the structure's order. None is given as a value, since a gradient at Cu didn't settle.", "The gradient at Cu1 didn't settle, since its Vzz of about −2.38 changes by 1.13 on a coarser mesh of k-points.", "At Cu2, Vzz = −10.6 towards a neighbouring F and η = 0.05, so ⁶³Cu has C_Q = 56.6 MHz and its NQR line at 28.3 MHz. A coarser mesh of k-points changes it by 9%.", "By Löwdin's projections, Cu2's d orbitals hold 8.91 electrons, and dxy + dx²−y² − (dxz + dyz)/2 − dz² is −0.28, with z along the axis of Vzz. These counts move charge from anions to cations, so they compare only between sites with like neighbours, and to about 0.03 electron. A positive imbalance makes Vzz more positive, but uneven p orbitals, which aren't counted, often outweigh it.", "Vzz at other sites: K1 −2.80, K2 −2.87, Ag −14.2, F1 +14.7, F2 +13.5, F3 +13.2, F4 +14.7, F5 +15.5, F6 +15.6, F7 +12.9, F8 −10.6 (with η = 0.92, so of unsure sign).", "At another element's site that isn't called unsure, a coarser mesh of k-points may change the gradient by up to a quarter, or by 0.04 × 10²¹ V/m² where it is small.", "The remaining notes are on the crystal's structure and ground state.", "The crystal's relaxation began in space group R-3m with 18 atoms in the primitive cell, and didn't keep that symmetry.", "The ground state's Fermi level lies about 0.5 eV above a gap of about 0.5 eV, with 2 electrons between them for every 36 atoms."]}, "run_times": {"this_property": ["r²SCAN single point with electric field gradients, 2 runs (36 atoms, spin-polarised): 2.9 min (108 k-points) and 4.3 min (196 k-points) on 16 vCPUs (Intel Xeon).", "r²SCAN single point (36 atoms, 242 k-points, spin-polarised): 6.3 min on 16 vCPUs (Intel Xeon).", "Together these used 3.6 vCPU-hours."]}}